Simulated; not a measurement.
{"formula": "Na7USe6", "space_group": "R3", "property": "relaxed structure and formation energy", "method": {"name": "r²SCAN+rVV10", "program": "dft", "known_error": "On compounds of Pa to Cm in our tests, with or without rVV10, it missed over 50 measured formation enthalpies by 0.07 to 0.08 eV per atom and 147 volumes by 2.2% on average. Its competing phases and elements may have used any of our builds. Put on one zero, their energies agreed within 0.13 meV per atom in nine of ten, but about one magnetic run in fifty ended in another state."}, "notes": ["A learned potential took the relaxation's first steps, and DFT finished it. No distortion of lower symmetry was looked for, except any that an order of spins or orbitals brings, so the crystal may be unstable against one.", "The values with spin–orbit coupling rest on a further run, with no atom moved and the spins started along c. All the others leave it out. With Pa to Cm we haven't tested the coupling's effect on the formation energy against measurement, and it can differ much between functionals and between programs.", "The hull is built from a list of measured and predicted phases of these elements, in the same method. Most of those were relaxed by a learned potential and then loosely by DFT, which in a few left the potential's cell as it was.", "In our tests the cohesive energies of Th to Cm missed by up to 1 eV per atom.", "A label such as Na1 counts that element's sites, in the structure's order.", "The formation energy is relative to bcc Na, α-U and trigonal Se.", "Our list of phases has no other structure of this formula, so none was compared.", "A partly filled 5f shell has several states in r²SCAN, and a calculation can end in one that is up to 0.1 eV per atom above the lowest, with another gap and another ranking of the magnetic orders.", "The moments on uranium are the spins alone, without the orbital moment, which opposes the spin and is usually as large or larger. The real moments on uranium, and their order, may be quite different, or they may vanish.", "Uranium has no stable isotope, so this crystal is radioactive.", "Its gap is called direct or indirect in the zone of the magnetic cell, which is twice as large as the crystal's primitive cell and folds its bands. r²SCAN puts the filled 5f levels of uranium too high and the empty ones too low, so the real gap may be much wider than r²SCAN's.", "With spin–orbit coupling a gap in r²SCAN+rVV10 is usually too narrow, so it needn't be nearer the real one than the gap without.", "r²SCAN+rVV10 can choose the wrong magnetic order, or give one to a crystal that really has none."], "caution": "Some of these results are doubtful; see the notes after them.", "structure": {"cell": {"a": 8.156, "c": 19.56}, "sites": [["Na", "3a", 0, 0, 0], ["Na", "9b", 0.0113, 0.3861, 0.4478], ["Na", "9b", 0.0157, 0.7352, 0.5687], ["U", "3a", 0, 0, 0.3403], ["Se", "9b", 0.0518, 0.6719, 0.0844], ["Se", "9b", 0.062, 0.3594, 0.9304]], "relaxed_in": "r²SCAN+rVV10", "before_relaxation": {"source": "a calculated one from the Alexandria database", "space_group": "R3", "cell": {"a": 8.256, "c": 19.899}, "sites": [["Na", "3a", 0, 0, 0], ["Na", "9b", 0.0085, 0.3847, 0.4506], ["Na", "9b", 0.0154, 0.7337, 0.5704], ["U", "3a", 0, 0, 0.3432], ["Se", "9b", 0.0529, 0.6704, 0.0862], ["Se", "9b", 0.063, 0.3612, 0.9336]]}}, "values": {"formation_energy_eV_per_atom": -1.291, "energy_above_hull_meV_per_atom": 60, "cohesive_energy_eV_per_atom": 3.44, "band_gap_eV": 1.38, "gap_is_direct": true, "least_direct_gap_eV": 1.38, "density_g_per_cm3": 3.86, "volume_Å3_per_atom": 26.83, "magnetic_order": "antiferromagnetic", "kind_of_order_is_decided_in_this_method": true, "net_moment_μB_per_formula_unit": 0.0, "formation_energy_with_spin_orbit_eV_per_atom": -1.298, "band_gap_with_spin_orbit_eV": 1.16, "dimensions_of_bonding": 3, "is_polar": true, "nearest_neighbours_Å": {"U–Se": 2.77, "Na–Se": 2.8}, "neighbours": {"Na1": "6 Se (3 at 3.04 and 3 at 3.35 Å)", "Na2": "5 Se (4 at 2.80 to 2.93 and 1 at 3.69 Å) and 4 Na at 3.45 to 3.77 Å", "Na3": "5 Se (4 at 2.82 to 2.96 and 1 at 3.67 Å) and 2 Na at 3.49 and 3.52 Å", "U": "6 Se (3 at 2.77 and 3 at 2.81 Å) [USe₆ octahedron, angles 82 to 94°]", "Se1": "1 U at 2.77 Å and 6 Na (4 at 2.80 to 2.96 and 2 at 3.35 to 3.67 Å)", "Se2": "1 U at 2.81 Å and 6 Na (5 at 2.82 to 3.04 and 1 at 3.69 Å)"}, "shortest_distances_of_other_pairs_Å": {"Na–U": 3.71}, "lowest_mixture_of_other_formulas": [{"formula": "Na3USe4", "space_group": "P2/c", "share_of_atoms": 0.571, "formation_energy_eV_per_atom": -1.425, "structure_is_from": "Alexandria"}, {"formula": "Na2Se", "space_group": "Fm-3m", "share_of_atoms": 0.429, "formation_energy_eV_per_atom": -1.253, "structure_is_from": "the Materials Project"}], "energy_above_that_mixture_meV_per_atom": 60}, "notes_on_the_results": {"notes": ["Through its 6 Se, Na1 shares faces with 6 Na, edges with 3 U, and corners with 12 Na (Na–Se–Na 112 to 153°). Through their 5 Se, Na2 and Na3 each share faces with 1 Na and 1 U, edges with 6 Na, and corners with 10 Na (Na–Se–Na 86 to 166°) and 2 U. Through its 6 Se, U shares faces with 6 Na, edges with 3 Na, and corners with 12 Na.", "Its band edges weren't searched for again with spin–orbit coupling, so its gap with that may be too wide."]}, "run_times": {"relaxation_and_ground_state": ["The learned potential PET-OMat, first guess at the structure, which DFT may not use (14 atoms): 6 s on 4 vCPUs (AMD EPYC).", "r²SCAN+rVV10 single point, 4 runs (14 atoms): from 18 s (3×3×3 k-mesh, light settings) to 34 s (3×3×3 k-mesh, spin-polarised) on 4 vCPUs (Intel Xeon), summing to 1.9 min.", "r²SCAN+rVV10 single point, 6 runs (spin-polarised): from 21 s (14 atoms, 5×5×5 k-mesh) to 45 s (14 atoms, 128 k-points) on 16 vCPUs (Intel Xeon), summing to 2.7 min.", "r²SCAN+rVV10 relaxation (14 atoms, 3×3×3 k-mesh, spin-polarised, 7 steps): 2.7 min on 16 vCPUs (Intel Xeon).", "r²SCAN+rVV10 single point with band energies, 3 runs (28 atoms, spin-polarised): from 24 s (16 k-points, bands at 9 k-points) to 2.2 min (64 k-points, bands at 38 k-points) on 16 vCPUs (Intel Xeon), summing to 4.0 min.", "r²SCAN+rVV10+SOC single point with band energies (28 atoms, 16 k-points, bands at 9 k-points): 66 s on 16 vCPUs (Intel Xeon).", "Together these used 2.9 vCPU-hours."]}}